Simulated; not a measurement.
{"formula": "Y8GeP3Te4", "space_group": "R-3m", "property": "orbital make-up of the electronic states", "method": {"name": "r²SCAN+rVV10, with Löwdin's projections of the states", "program": "our DFT code", "known_error": "In our tests on 61 crystals, our DFT code and VASP agreed within 0.05 eV on a centre and 1 point on a share nine times in ten, but another choice of orbitals often changes a share by 10 to 60% of itself, and typically moves a centre by 0.1 eV, or by 0.3 for an early metal's d and 0.7 for a metal's p."}, "notes": ["Our DFT code projects the states on free atoms' orbitals, made orthogonal by Löwdin's method, and our own script averages over energy, so counts and shares are approximate.", "A shell's centre is the mean energy of the middle 80% of its filled states, over all its element's atoms, and its marks are the means around their 10% and 90% points. Its count includes its share of the bonds, so a formally empty shell has one too.", "Energies are from the Fermi level, and states are counted down to −17 eV. A shell may have gaps between its marks, so its centre is a mean and needn't be a level. Weight in a distant band can pull a mark far out, and the centre too.", "Densities of states are of both spins, and are converged to about 5%, except beside narrow peaks and in dips. Those at the Fermi level are averaged over about 0.1 eV, so beside a steep edge they take in its tail.", "The rest of the states lies in shells that aren't named, such as most elements' outer s, or in no orbital, as between the atoms. Most metals' empty p shells aren't projected on, so their neighbours' counts and shares take in part of that weight.", "The d shell of Y is wide enough to take in part of the neighbours' states, so its weight in the filled states and at the Fermi level can be too high.", "These states are calculated without spin–orbit coupling, which would split Te 5p."], "values": {"filled_shells": {"Y 4d": {"electrons_per_atom": 2.1, "centre_eV": null, "lower_mark_eV": null, "upper_mark_eV": -0.6}, "Ge 4s": {"electrons_per_atom": 1.3, "centre_eV": -8.49, "lower_mark_eV": -8.5, "upper_mark_eV": -7.6}, "Ge 4p": {"electrons_per_atom": 3.3, "centre_eV": -1.97, "lower_mark_eV": -3.7, "upper_mark_eV": -1.5}, "P 3p": {"electrons_per_atom": 4.0, "centre_eV": -3.31, "lower_mark_eV": -4.6, "upper_mark_eV": -2.5}, "Te 5s": {"electrons_per_atom": 1.6, "centre_eV": -12.33, "lower_mark_eV": -12.7, "upper_mark_eV": -11.7}, "Te 5p": {"electrons_per_atom": 4.6, "centre_eV": -3.95, "lower_mark_eV": -5.2, "upper_mark_eV": -2.6}}, "states_at_the_fermi_level_per_eV_per_atom": 0.34, "mean_states_per_eV_per_atom_in_ranges_from_the_fermi_level": {"−1.5 to 0 eV": 0.16, "−0.3 to 0 eV": 0.3, "0 to 0.3 eV": 0.37, "0 to 1.5 eV": 0.45}, "shares_at_the_fermi_level_percent": {"Y 4d": 83, "Te 5p": 6, "P 3p": 3, "Ge 4p": 2, "the rest": 5}, "states_at_the_fermi_level_per_eV_per_atom_of_its_element": {"Y 4d": 0.57, "Ge 4s": 0.003, "Ge 4p": 0.1, "P 3p": 0.057, "Te 5s": 0.003, "Te 5p": 0.079}}, "structure": {"cell": {"a": 8.277, "c": 21.089}, "sites": [["Y", "6c", 0, 0, 0.2627], ["Y", "18h", 0.1659, 0.8341, 0.5951], ["Ge", "3a", 0, 0, 0], ["P", "9e", 0.5, 0, 0], ["Te", "3b", 0, 0, 0.5], ["Te", "9d", 0.5, 0, 0.5]], "relaxed_in": "r²SCAN+rVV10", "starting_structure": "a calculated one from the Alexandria database"}, "ground_state": {"method": "r²SCAN+rVV10", "program": "our DFT code", "energy_above_hull_meV_per_atom": 9, "magnetic_order": "none"}, "notes_on_the_results": {"notes": ["Part of Y 4d lies far down, among the s bands, which pull its lower mark down to −8.9 eV, and can pull its centre too, which comes out at −3.33 eV, so neither is given as a value.", "Within 1.5 eV of the Fermi level the density of states, per eV and atom and averaged over about 0.1 eV, is highest (0.66) at the upper end of that range. Within 1.5 eV of the Fermi level it is lowest (0.039) at −1.10 eV."]}, "run_times": {"this_property": ["Our DFT code, r²SCAN+rVV10 single point with density of states (16 atoms, 6×6×6 k-mesh, 10×10×10 k-mesh for the density of states): 53 s on 16 vCPUs (AMD EPYC)."]}}